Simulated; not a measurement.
{"formula": "Sr3Ag7Al2", "space_group": "R-3m", "property": "relaxed structure and formation energy", "method": {"name": "r²SCAN", "program": "dft", "known_error": "On alloys and other crystals with few anions or none in our tests, it missed measured formation enthalpies by 0.05 eV per atom and volumes by 1.5% on average. Its competing phases and elements may have used any of our builds. Put on one zero, their energies agreed within 0.13 meV per atom in nine of ten, but about one magnetic run in fifty ended in another state."}, "notes": ["A learned potential took the relaxation's first steps, and DFT finished it. No distortion of lower symmetry was looked for, except any that an order of spins or orbitals brings, so the crystal may be unstable against one.", "The hull is built from a list of measured and predicted phases of these elements, in the same method. Most of those were relaxed by a learned potential and then loosely by DFT, which in a few left the potential's cell as it was.", "In our tests the cohesive energies of 22 transition metals missed by 0.4 eV per atom on average, and a compound carries its elements' errors in proportion.", "The states at the Fermi level are averaged over about 0.1 eV.", "A label such as Sr1 counts that element's sites, in the structure's order.", "The formation energy is relative to fcc Sr (ferromagnetic in r²SCAN, unlike the real metal; the moments lower that metal by about 8 meV per Sr atom), fcc Ag and fcc Al.", "Our list of phases has no other structure of this formula, so none was compared."], "values": {"formation_energy_eV_per_atom": -0.213, "energy_above_hull_meV_per_atom": 74, "cohesive_energy_eV_per_atom": 2.93, "band_gap_eV": 0.0, "states_at_fermi_level_per_eV_per_atom": 0.47, "unenhanced_sommerfeld_coefficient_mJ_per_K2_per_mol_of_atoms": 1.11, "density_g_per_cm3": 6.66, "volume_Å3_per_atom": 22.28, "magnetic_order": "none", "dimensions_of_bonding": 3, "is_polar": false, "nearest_neighbours_Å": {"Ag–Al": 2.67, "Ag–Ag": 2.92, "Sr–Al": 3.39, "Sr–Ag": 3.41}, "neighbours": {"Sr1": "6 Al at 3.39 Å, 12 Ag at 3.61 Å and 2 Sr at 3.84 Å", "Sr2": "12 Ag (6 at 3.41, 3 at 3.45 and 3 at 3.48 Å) and 4 Sr (3 at 3.63 and 1 at 3.84 Å)", "Ag1": "6 Ag at 2.92 Å and 6 Sr at 3.45 Å [icosahedron]", "Ag2": "2 Al at 2.67 and 2.73 Å, 5 Ag (3 at 2.92 and 2 at 2.95 Å) and 5 Sr (2 at 3.41, 1 at 3.48 and 2 at 3.61 Å) [icosahedron]", "Al": "6 Ag (3 at 2.67 and 3 at 2.73 Å), 3 Sr at 3.39 Å and 3 Al at 3.39 Å"}, "lowest_mixture_of_other_formulas": [{"formula": "SrAg2", "space_group": "Imma", "share_of_atoms": 0.458, "formation_energy_eV_per_atom": -0.287, "structure_is_from": "the Materials Project"}, {"formula": "Sr2Ag6Al3", "space_group": "R-3c", "share_of_atoms": 0.458, "formation_energy_eV_per_atom": -0.286, "structure_is_by_analogy": true}, {"formula": "SrAg2Al3", "space_group": "P6/mmm", "share_of_atoms": 0.083, "formation_energy_eV_per_atom": -0.302, "structure_is_from": "Alexandria"}], "energy_above_that_mixture_meV_per_atom": 74}, "structure": {"cell": {"a": 5.865, "c": 26.922}, "sites": [["Sr", "3a", 0, 0, 0], ["Sr", "6c", 0, 0, 0.1426], ["Ag", "3b", 0, 0, 0.5], ["Ag", "18h", 0.1657, 0.8343, 0.4112], ["Al", "6c", 0, 0, 0.3316]], "relaxed_in": "r²SCAN", "before_relaxation": {"source": "a calculated one from the Alexandria database", "space_group": "R-3m", "cell": {"a": 5.919, "c": 27.171}, "sites": [["Sr", "3a", 0, 0, 0], ["Sr", "6c", 0, 0, 0.1425], ["Ag", "3b", 0, 0, 0.5], ["Ag", "18h", 0.166, 0.834, 0.4111], ["Al", "6c", 0, 0, 0.3317]]}}, "notes_on_the_results": {"notes": ["No lower state came from starting with parallel or opposed spins."]}, "run_times": {"relaxation_and_ground_state": ["The learned potential PET-MAD, first guess at the structure, which DFT may not use (12 atoms): 13 s on 4 vCPUs (AMD EPYC).", "r²SCAN single point, 9 runs (12 atoms): from 13 s (200 k-points, light settings) to 43 s (392 k-points) on 4 vCPUs (Intel Xeon), summing to 4.3 min.", "r²SCAN single point, 3 runs (24 atoms, spin-polarised, light settings): from 19 s (98 k-points) to 35 s (100 k-points) on 16 vCPUs (Intel Xeon), summing to 85 s.", "r²SCAN relaxation, 2 runs (12 atoms): 14 s (196 k-points, 5 steps) and 31 s (392 k-points, 4 steps) on 16 vCPUs (Intel Xeon).", "r²SCAN single point with band energies (12 atoms, 196 k-points, bands at 98 k-points): 12 s on 16 vCPUs (Intel Xeon).", "Together these used 56 vCPU-minutes."]}}